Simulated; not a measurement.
{"formula": "BaSrSiO4", "space_group": "P2_12_12_1", "property": "band gap under pressure", "method": {"name": "r²SCAN, from cells of slightly less and more volume with the shape and atoms relaxed, at 0 K", "program": "dft", "known_error": "In our tests of r²SCAN on nine mostly stiff crystals without moments, the gap's dE/d ln V was on average 1.0 eV from the measured one and its dE/dP 7 meV per GPa, though a soft crystal's error per GPa can be many times that."}, "notes": ["The remaining notes are on the crystal's structure and ground state.", "The gap in r²SCAN is typically 20 to 30% too narrow, by our tests."], "values": {"gap_slope_with_pressure_meV_per_GPa": 80.0, "gap_slope_with_log_volume_eV": -6.95, "least_direct_gap_slope_with_log_volume_eV": -6.95, "hydrostatic_bulk_modulus_GPa": 86.9}, "structure": {"cell": {"a": 5.754, "b": 7.335, "c": 9.818}, "sites": [["Ba", "4a", 0.0119, 0.0877, 0.4147], ["Sr", "4a", 0.0152, 0.2508, 0.8031], ["Si", "4a", 0.0152, 0.5261, 0.419], ["O", "4a", 0.0072, 0.4335, 0.5717], ["O", "4a", 0.0622, 0.7434, 0.4304], ["O", "4a", 0.228, 0.9759, 0.1593], ["O", "4a", 0.2345, 0.4371, 0.3357]], "relaxed_in": "r²SCAN", "starting_structure": "a guess, made by putting other elements into another crystal's structure, and relaxing or resizing it with learned potentials"}, "ground_state": {"method": "r²SCAN", "program": "dft", "energy_above_hull_meV_per_atom": 0, "band_gap_eV": 5.72, "magnetic_order": "none"}, "notes_on_the_results": {"notes": ["With 2% less and more volume (steps of 0.02 in ln V), and the shape and atoms relaxed, the pressure changes by +1.82 and −1.66 GPa, which is a bulk modulus of 86.9 GPa. Each 1% of volume changes a by 0.38%, b by 0.28% and c by 0.34%.", "The r²SCAN gap changes by +137 meV when squeezed and by −141 meV when stretched, so dE/d ln V is −6.95 eV and dE/dP is 80.0 meV per GPa.", "The gap stays direct, so the least direct gap has nearly the same slope."]}, "run_times": {"this_property": ["r²SCAN relaxation in a fixed cell, 6 runs (28 atoms, 90 k-points): from 24 s (2 steps) to 44 s (5 steps) on 16 vCPUs (AMD EPYC), summing to 3.1 min.", "r²SCAN single point with band energies, 3 runs (28 atoms, 24 k-points): from 14 s (bands at 28 k-points) to 21 s (bands at 52 k-points) on 16 vCPUs (AMD EPYC), summing to 49 s.", "Together these used 62 vCPU-minutes."]}}